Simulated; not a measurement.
{"formula": "CeHf3O8", "space_group": "P-1", "property": "point defect", "of": {"defect": "N on O's site", "site": ["O", "2i", 0.0119, 0.4838, 0.1216]}, "method": {"name": "r²SCAN supercell at one k-point, searched from several starting structures in PBEsol, relaxed in VASP, given its energies by single points in our DFT code, corrected for its size, and set against HSE06's band edges", "program": "VASP 6.6.1 for the supercells' structures, with our DFT code for their energies, our DFT code for the band edges and the permittivity, and pydefect 0.10.1 for the correction", "known_error": "Twenty-four acceptors' levels were 0.26 eV from measured ones on average, and mostly too deep; formation energies were 0.5 eV off for Schottky and Frenkel pairs, nearly all in halides, and a like calculation of neutral oxygen vacancies was 0.8 eV off. All those tests but the oxygen vacancies' had VASP's energies for the supercells, and not our DFT code's. The cells weren't relaxed again in our DFT code, which would usually change the energies only slightly. A capture's relaxation and emission peak are more sensitive to that."}, "notes": ["No charge more positive than +3 was calculated, though it may reach one, so a level may be missing, and the formation energy too high. Only the nearest neighbours are listed, so longer bonds may be left out. HSE06 often makes so wide a gap too narrow, by a few tenths of an eV or, in the widest, by over 2 eV, so levels may lie further from one edge or both than is given, and one just inside the true gap may be missed. The edges' error also passes into the formation energies of charged states, and of those with a shallow or localised carrier.", "The remaining notes are on the crystal's structure and ground state.", "The gap in r²SCAN is typically 20 to 30% too narrow, by our tests."], "caution": "Some of these results are doubtful; see the notes after them.", "values": {"host_band_gap_eV": 3.92, "stable_charges": null, "transition_levels": [{"charges": "+3/+2", "above_valence_band_eV": null, "below_conduction_band_eV": null}, {"charges": "+2/+1", "above_valence_band_eV": null, "below_conduction_band_eV": null}, {"charges": "+1/-1", "above_valence_band_eV": null, "below_conduction_band_eV": null}], "formation_energy_with_fermi_level_at_valence_band_top_eV": {"+3": null, "+2": null, "+1": null, "0": 3.38, "-1": 4.88}, "formation_energy_with_fermi_level_in_mid_gap_eV": null, "growth_for_these_energies": {"favours_the_defect": "most", "chemical_potentials_from_elements_at_0_K_eV": {"N": -1.03, "O": -3.13}, "in_equilibrium_with": ["the phases into which the crystal would decompose, in its place", "N₂ gas at 1000 K and 1 bar", "solid CeO₂ from the Materials Project", "solid HfO₂ from the Materials Project", "solid Ce₂Hf₂O₇ (structure by analogy)"]}, "unpaired_electrons": {"+3": null, "+2": null, "+1": 0, "-1": 0}, "capture_of_a_carrier": {"charge_before": 0, "captures": "electron", "zero_phonon_line_eV": 2.42, "relaxation_energy_eV": null, "mean_phonon_energy_meV": null, "huang_rhys_factor": null, "classical_barrier_to_nonradiative_capture_eV": null, "emission_peak_if_radiative_eV": null, "emission_width_at_300_K_eV": null}}, "structure": {"cell": {"a": 5.239, "b": 5.429, "c": 10.404, "alpha": 89.47, "beta": 88.98, "gamma": 82.34}, "sites": [["Ce", "2i", 0.2369, 0.2131, 0.2633], ["Hf", "2i", 0.2225, 0.7101, 0.4822], ["Hf", "2i", 0.2289, 0.2222, 0.7698], ["Hf", "2i", 0.2333, 0.7095, 0.9865], ["O", "2i", 0.0119, 0.4838, 0.1216], ["O", "2i", 0.0455, 0.9601, 0.1212], ["O", "2i", 0.0505, 0.465, 0.6238], ["O", "2i", 0.065, 0.9808, 0.6203], ["O", "2i", 0.4281, 0.9067, 0.8629], ["O", "2i", 0.4434, 0.8539, 0.3464], ["O", "2i", 0.4483, 0.3687, 0.4094], ["O", "2i", 0.4683, 0.3985, 0.8906]], "relaxed_in": "r²SCAN", "starting_structure": "an ordered model of a disordered alloy, made by putting other elements into a structure from the Materials Project or the Crystallography Open Database and relaxing it with the learned potential PET-OMat"}, "ground_state": {"method": "r²SCAN", "program": "our DFT code", "energy_above_hull_meV_per_atom": 62, "magnetic_order": "none"}, "notes_on_the_results": {"notes": ["Charges from +3 to −1 were calculated, in a supercell of 96 atoms whose images lie 10.9 Å apart. There, at one mean-value k-point, away from Γ, VASP relaxed 18 defect structures with PBEsol, and then, with r²SCAN, the best at each charge that the defect held. A relaxation stops, often at its first step in the second functional, once it is predicted to gain under 4 meV more in the first or 8 meV in the second, and that gain is counted. One that runs out of steps may have up to 50 meV left. The size correction (after Kumagai and Oba) uses a static permittivity of 20 to 31 by axis. Of three sites it is on the one that is lowest at a charge of −1, by 0.08 and 0.31 eV in PBEsol. Its other charges were started only there, and on another site its levels may differ. Of the eight sites that O has, only three were calculated.", "Aligned by the mean electrostatic potential, HSE06's valence-band top lies 0.66 eV below r²SCAN's, and its conduction-band bottom 0.93 eV above r²SCAN's, whose gap is 2.34 eV with the supercell's settings. These values leave out spin–orbit coupling, which narrows the ground state's gap by 0.09 eV. Unless it is said below, a deep level stays put while those edges move, so its depth changes by that edge's shift.", "The formation energies and levels are from single points in our DFT code with r²SCAN, at the same k-point, on the structures that VASP relaxed: the perfect cell's and the defect's at charges of +3, +2, +1, 0 and −1, and also as the trapped hole distorts it. The elements' energies are our DFT code's too, as the chemical potentials are. The structures, the spins, the orbitals that decide which states count and the relaxation that follows a capture are VASP's. So are r²SCAN's own gap and band edges above, and the energy by which the perfect crystal traps a carrier, which therefore compares only roughly with the energies here.", "At a charge of −1, it has 3 Hf at 2.10 to 2.17 Å, 1 Ce at 2.22 Å and 2 O at 2.57 to 2.60 Å, where O had 3 Hf at 2.11 to 2.26 Å, 1 Ce at 2.30 Å and 2 O at 2.53 Å. At a charge of +2, with one unpaired electron and 61% of the atoms' spin on one N, it has 2 O at 1.38 to 2.62 Å and 2 Hf at 2.17 Å, where O had 3 Hf at 2.11 to 2.26 Å, 1 Ce at 2.30 Å and 2 O at 2.53 Å (of which 1 Ce is now 3.08 Å away and 1 Hf is now 3.24 Å away), and lies 1.3 Å off the site. At a charge of +3, it has 2 O at 1.26 to 2.56 Å and 2 Hf at 2.19 to 2.31 Å, where O had 3 Hf at 2.11 to 2.26 Å, 1 Ce at 2.30 Å and 2 O at 2.53 Å (of which 1 Ce is now 3.30 Å away and 1 Hf is now 3.39 Å away), and lies 1.5 Å off the site, and one Hf atom has moved 0.7 Å away from the defect's site.", "At a charge of +1 it or the atoms near it can rearrange, but the best such structure that was found misses being stable by 0.35 eV where it comes nearest: it has 2 O at 1.50 to 2.60 Å, 3 Hf at 2.15 to 2.38 Å and 1 Ce at 2.40 Å, where O had 3 Hf at 2.11 to 2.26 Å, 1 Ce at 2.30 Å and 2 O at 2.53 Å, and lies 0.3 Å off the site, and one O atom has moved 0.8 Å towards the defect's site.", "These energies put the crystal 62 meV per atom above its competing phases of other formulas, so it is taken as level with them, which narrows the chemical potentials' range or fixes them.", "At a charge of 0 the defect can capture an electron from the conduction-band bottom, which frees 2.42 eV. The energy that the atoms then give to phonons is too sensitive to the small forces that were left on the initial structure, so it isn't given, and nor is what follows from it. Any error in HSE06's gap passes into these energies. This capture is at the level (0/−1), 1.50 eV above the valence-band top and 2.42 eV below the conduction-band bottom. That isn't among the levels above, since the state at a charge of 0 misses being stable by 0.31 eV where it comes nearest. In that state, with one unpaired electron and 56% of the atoms' spin on one N, it has 3 Hf at 2.16 to 2.28 Å, 1 Ce at 2.28 Å and 2 O at 2.44 to 2.54 Å, where O had 3 Hf at 2.11 to 2.26 Å, 1 Ce at 2.30 Å and 2 O at 2.53 Å. The electron is taken from its band's edge, though by this method it first traps itself in this crystal, by 0.67 eV, which would lower the zero-phonon line by as much.", "Much of the conduction-band bottom lies on Ce, whose 4f levels r²SCAN misplaces, so the defect's levels are less sure than usual.", "The closed shell at a charge of +1 came out unstable beside a stable open one, from whose structure it wasn't started. So a lower form or spin of it may have been missed, and its energy and levels aren't settled. That charge may be the lowest in mid-gap, so the energy there isn't settled.", "These numbers aren't settled, and are only for information. With the Fermi level at the valence-band top, the formation energy came out at 1.62 eV at a charge of +1.", "N₂ and O₂ are taken as no richer than at 1000 K and 1 bar, and all else is at 0 K. With the Fermi level near enough to the valence-band top its energy is below zero, so it would form until it had pushed the Fermi level back. No growth is in equilibrium with so unstable a crystal. Its own atoms' chemical potentials are on average 0.06 eV higher than those that are used, and one element's may be many times that, which would shift the formation energies, but not the levels.", "With two or more holes, this defect may have a lower structure than the search found, since the atoms around it can then bond or move in more ways than were tried. So the values that this is likeliest to change aren't given, and the others are for the structures that were found."]}, "run_times": {"this_property": ["Our DFT code, r²SCAN single point, 8 runs: from 22 s (24 atoms, 40 k-points) to 14 min (96 atoms, 1 k-point, spin-polarised, charged cell) on 4 vCPUs, summing to 55 min.", "Our DFT code, HSE06 single point with band energies (24 atoms, 50 k-points, bands at 3 k-points): 9.1 min on 16 vCPUs (AMD EPYC).", "Our DFT code, r²SCAN single point with band energies (24 atoms, 64 k-points, bands at 4 k-points): 18 s on 16 vCPUs (AMD EPYC).", "Our DFT code, r²SCAN single point with band energies (24 atoms, 64 k-points, bands at 14 k-points): 1.9 min on 4 vCPUs (Intel Xeon).", "Our DFT code, r²SCAN DFPT Γ-point phonons, permittivity and Born charges with their ground state (24 atoms, 50 k-points, 72-point k-mesh for the field's response in a reduced basis): 28 min on 16 vCPUs (AMD EPYC).", "pydefect, finite-size charge corrections, 28 runs: 2 to 4 s each on 4 vCPUs, summing to 65 s.", "Its runs, timed or not, include those on the perfect crystal, and any on an element, but not those behind its hull of competing phases."]}}